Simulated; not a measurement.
{"formula": "Ti4Ir7Sn6", "space_group": "Im-3m", "property": "Mössbauer parameters", "of": {"nucleus": "119Sn"}, "method": {"name": "r²SCAN", "program": "dft", "known_error": "In our tests its isomer shifts missed 27 measured ones by 0.12 mm/s on average, and its splittings were typically a quarter off, and too large for tin(II)."}, "notes": ["The parameters are for atoms at rest. Velocities are for the γ ray of 23.87 keV. The splitting has the sign of eQVzz, for the excited level's tabulated quadrupole moment Q of −132 mb (Stone, IAEA, INDC(NDS)-0833, 2021).", "The hyperfine field rests on the calculated magnetic order, leaves out its orbital and dipolar parts, and isn't given as a value. At Sb in Pd₂MnSb it was 15% too large (Phys. Rev. C 13, OSTI 7362589).", "The isomer shift is against CaSnO₃ or SnO₂, from the density at the nucleus by a straight line that is fitted to the measured shifts of 27 sites. How well it ranks similar crystals hasn't been tested.", "Spin–orbit coupling is left out, which can move the gradients at and beside Ir and Sn. In our tests it moved some heavy elements' by next to nothing, and Bi's in Bi₂Se₃ by over half.", "The gradients are those of the magnetic state, whose order, uneven filling of the orbitals or slight distortion can give a site a gradient or an asymmetry that the structure's symmetry forbids."], "caution": "The crystal's structure or ground state is in some doubt; see the notes after the results.", "values": {"sites": {"Sn": {"isomer_shift_mm_per_s": 1.39, "quadrupole_splitting_mm_per_s": 0.19, "Vzz_1e21_V_per_m2": -2.27, "asymmetry": 0.32, "Vzz_axis": "along ⟨100⟩ (towards a neighbouring Ir)", "contact_hyperfine_field_T": null}}}, "structure": {"cell": {"a": 8.426}, "sites": [["Ti", "8c", 0.25, 0.25, 0.25], ["Ir", "2a", 0, 0, 0], ["Ir", "12d", 0.25, 0, 0.5], ["Sn", "12e", 0.3082, 0, 0]], "relaxed_in": "r²SCAN", "starting_structure": "a guess, made by putting other elements into a known structure and scaling its cell"}, "ground_state": {"method": "r²SCAN", "program": "dft", "energy_above_hull_meV_per_atom": 288, "magnetic_order": "ferromagnetic"}, "notes_on_the_results": {"notes": ["At Sn the calculation gives a contact hyperfine field of −4.0 T, counted as positive along the crystal's net spin moment.", "By Löwdin's projections, Sn's valence shell holds 1.35 s and 2.98 p electrons, of which the p orbital along the axis of Vzz holds 0.95 electrons, and the two across it 1.01 each on average. These counts move charge from anions to cations, so they compare only between sites with like neighbours, and to about 0.03 electron. In our tests an imbalance of under 0.2 electron followed the gradient poorly. In a few test crystals an s electron was worth about +3.6 mm/s of shift, and a p electron −0.4.", "The remaining notes are on the crystal's structure and ground state.", "DFT often gives a metal weak moments that the real one lacks, so this one's may not be real.", "In its magnetic order, a distortion strains the crystal by up to 0.7% and shifts atoms by up to 0.02 Å, which is averaged out in the structure that is given."]}, "run_times": {"this_property": ["r²SCAN single point with electric field gradients, 2 runs (17 atoms, spin-polarised): 54 s (9×9×9 k-mesh) and 2.1 min (7×7×7 k-mesh) on 16 vCPUs.", "r²SCAN single point (17 atoms, 8×8×8 k-mesh, spin-polarised): 2.4 min on 16 vCPUs (Intel Xeon).", "Together these used 88 vCPU-minutes."]}}